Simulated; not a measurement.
{"material": "amorphous SiO₂/largely crystalline HfO₂ with an oxide layer of 50% Be and 50% Cs", "family": "dipole layers between amorphous silica and largely crystalline hafnia", "design": {"dopant": "Cs", "codopant": "Be", "share": 50}, "added_cations_1e14_per_cm2": {"Be": 3.63, "Cs": 3.63}, "method": "Learned potentials made this structure. NEP89 quenched the two films, and PET-MAD relaxed them, and then, with every mass set to 25 u, melted the middle of the stack at 5000 K, held it at 3200 K for 4.5 ps, cooled it to 1400 K in 9 ps and then to 100 K, and relaxed it. r²SCAN at 500 eV (PAW, Γ point, dipole correction) then relaxed it for up to 12 steps, towards 0.12 eV/Å. Atoms tagged 0 stayed where the potentials put them, and those tagged 2 moved as one body. The undoped stacks' and crystalline oxides' values were calculated beforehand in the DFT code, with the same PAW files. A threshold shift is the vacuum step of a blank, which is the same stack with a layer of HfO₂, less this stack's.", "check_against_measurements": "This method missed its check: for six elements, differences between mean shifts were 0.32 V off, where 0.25 was allowed and predicting no change gives 0.44. That supports a large change's direction, and not its size. The other quantities are unchecked. No measured shift was compared for Be. No measured shift was compared for Cs.", "limits": "There is no silicon channel, gate metal or fixed charge, and the layer was put at the interface by hand. The potentials have no explicit long-range electrostatics. PET-MAD's energies favour large dipoles more than r²SCAN's do, so it probably exaggerates differences between layers. The slab's free faces can set its gap. The melt's height is fixed by an assumed volume for each oxide, which the added thickness mostly repeats.", "note": "This is one small glass. Its step scatters from glass to glass by 0.6 to 1.2 V, depending on the layer, so only the mean of many is a prediction. A state's shares are as the DFT code divides it among the atoms, and another division would give other shares.", "zero_of_the_shifts": "The blank only adds HfO₂ to HfO₂, which should shift nothing, yet its vacuum step lies 0.26 ± 0.05 V from that of the stack with no layer, for an unknown cause. So the zero of these shifts is unsure by about that much, and those from the blank were mostly more negative than the measured ones.", "threshold_shift_of_all_cells_V": {"mean": -1.373, "standard_error": 0.101, "cells": 124, "mean_from_the_stack_with_no_layer": -1.105}, "r2SCAN": {"vacuum_step_hafnia_less_silica_eV": -0.403, "slab_gap_eV": 3.853, "highest_filled_state_shares": {"O": 0.92, "Si": 0.0, "Hf": 0.01, "Cs": 0.02, "Be": 0.05}, "lowest_empty_state_shares": {"O": 0.61, "Si": 0.19, "Hf": 0.14, "Cs": 0.04, "Be": 0.01}, "threshold_shift_V": -1.141, "largest_force_left_eV_per_angstrom": 0.058, "dopants": {"Be": {"effective_coordination_number": 2.93, "oxygen_bond_angstrom": 1.534, "share_of_its_oxygens_on_Si": 0.45, "share_of_its_oxygens_on_Hf": 0.55}, "Cs": {"effective_coordination_number": 7.15, "oxygen_bond_angstrom": 3.155, "share_of_its_oxygens_on_Si": 0.56, "share_of_its_oxygens_on_Hf": 0.48}}, "Si_O_Si_bridges": 45, "oxygens_on_one_Si": 6, "O_O_bonds": 0}, "structure_from_the_learned_potentials": {"cell_angstrom": [10.5, 10.5, 29.0], "elements": "O Si Si Si O O O Si O O O O O O O Si O O Si Si O O Si O O Si O O Si O Si O Si O Si O O O Si O O O O O Si Si O O O Si O O O O Si O O Si O O O O O Si O Si O Si Si Si O O O O O Hf O Hf O O Hf Hf Hf Hf Hf O O O Hf O O O O Hf O Hf O O O O O O O O O O O O O Hf O Hf Hf O Hf Hf O O O O Hf Hf O O O Hf O O Hf O Hf Hf Hf O O O Hf O O O O Hf O O Cs O Cs O O O O Be Cs O Be Cs Be Be", "tags": "11101010011010101100010010001110100001111110111101101010100001010011101011112111111121212122222122121222122212212221111121112221112222112212212111111111111111", "positions_angstrom": [[9.09, 5.171, 16.825], [6.05, 9.042, 10.342], [2.242, 8.129, 11.719], [6.634, 8.382, 7.473], [4.554, 1.51, 12.578], [3.826, 2.789, 8.788], [7.253, 9.092, 11.411], [9.465, 2.589, 8.241], [0.504, 2.255, 7.777], [8.54, 4.046, 14.008], [1.513, 7.82, 10.269], [0.215, 10.23, 7.735], [3.678, 5.438, 9.56], [9.564, 5.928, 6.054], [5.112, 10.21, 10.924], [0.152, 10.073, 6.099], [0.037, 2.813, 11.74], [3.773, 3.608, 11.448], [8.408, 1.641, 5.804], [4.251, 2.934, 7.248], [5.741, 6.997, 7.475], [4.723, 9.764, 13.734], [5.97, 5.375, 7.396], [7.142, 5.053, 6.332], [7.89, 4.624, 11.419], [5.689, 0.572, 6.066], [8.088, 7.968, 6.93], [10.138, 7.206, 8.364], [10.2, 1.487, 10.833], [0.966, 5.006, 12.786], [6.609, 4.482, 10.411], [8.391, 1.663, 7.439], [3.253, 3.881, 9.918], [6.766, 9.087, 8.915], [2.854, 0.858, 6.112], [1.548, 0.157, 5.44], [4.211, 0.313, 5.396], [1.002, 0.915, 9.986], [0.042, 7.15, 9.937], [6.012, 3.751, 13.145], [5.634, 5.548, 11.195], [8.797, 8.698, 13.304], [1.664, 3.89, 10.156], [4.683, 4.481, 6.949], [8.396, 7.328, 14.166], [4.407, 6.431, 10.634], [5.088, 7.766, 10.092], [9.176, 2.154, 9.762], [3.076, 2.492, 6.187], [5.134, 2.906, 11.997], [10.406, 5.627, 10.54], [6.43, 4.784, 8.832], [9.537, 8.123, 10.765], [9.149, 4.119, 7.844], [7.463, 4.687, 13.034], [2.651, 0.53, 7.722], [3.421, 6.966, 11.799], [9.586, 7.378, 6.831], [9.504, 0.503, 5.406], [8.792, 3.213, 5.405], [6.974, 1.133, 5.216], [2.847, 9.643, 11.924], [6.045, 9.573, 6.56], [4.296, 10.369, 12.336], [5.433, 1.809, 7.103], [8.686, 4.574, 6.351], [9.482, 0.212, 11.622], [8.826, 9.175, 11.74], [0.614, 4.344, 11.348], [1.196, 0.878, 8.356], [6.106, 2.94, 10.684], [10.424, 8.464, 5.933], [9.998, 2.558, 18.081], [0.226, 2.841, 15.527], [1.492, 2.586, 20.193], [10.262, 3.624, 19.697], [10.202, 1.138, 21.969], [3.198, 3.667, 19.523], [5.033, 7.762, 20.096], [8.597, 4.939, 19.629], [6.743, 9.102, 19.574], [8.366, 1.212, 18.372], [10.291, 8.812, 19.649], [8.367, 6.343, 18.242], [6.702, 4.917, 23.358], [8.361, 7.684, 20.046], [4.953, 8.869, 23.722], [5.007, 2.484, 20.094], [4.953, 7.501, 22.252], [6.544, 5.285, 18.1], [3.197, 3.666, 21.772], [6.701, 6.385, 21.963], [10.205, 3.666, 21.775], [10.201, 4.915, 23.361], [3.199, 1.137, 21.967], [1.627, 6.344, 17.893], [4.949, 3.62, 23.722], [1.454, 8.866, 23.724], [10.246, 7.445, 18.106], [10.2, 6.385, 21.968], [6.719, 2.492, 18.065], [1.454, 3.619, 23.734], [1.451, 0.808, 23.784], [8.451, 0.812, 23.783], [3.44, 2.429, 18.028], [8.448, 6.064, 23.781], [6.708, 3.664, 21.775], [4.952, 0.81, 23.776], [4.892, 4.992, 19.988], [4.952, 2.251, 22.251], [6.709, 8.914, 21.769], [5.039, 1.213, 18.044], [1.451, 7.5, 22.249], [1.45, 6.062, 23.782], [8.452, 7.502, 22.25], [10.118, 4.68, 15.295], [3.405, 5.204, 17.946], [8.393, 2.445, 20.14], [3.174, 7.742, 18.069], [1.478, 7.627, 20.173], [10.202, 10.162, 23.355], [3.013, 9.046, 19.624], [4.743, 0.649, 16.171], [6.749, 7.758, 18.004], [3.203, 6.386, 21.967], [6.704, 10.166, 23.354], [10.204, 8.915, 21.768], [4.643, 10.198, 19.352], [6.659, 3.828, 19.631], [8.726, 10.15, 19.606], [1.451, 2.253, 22.258], [8.454, 2.255, 22.256], [3.201, 10.162, 23.354], [8.457, 3.62, 23.733], [1.256, 5.745, 16.056], [9.253, 0.764, 16.635], [3.2, 4.914, 23.359], [6.705, 1.136, 21.964], [6.782, 10.446, 18.076], [4.953, 6.062, 23.784], [8.455, 8.869, 23.725], [4.919, 6.394, 18.584], [3.201, 8.914, 21.767], [1.212, 4.919, 19.193], [7.532, 1.134, 14.39], [7.97, 7.76, 15.647], [3.056, 2.88, 15.201], [1.252, 7.781, 12.926], [9.821, 6.515, 14.147], [7.294, 6.29, 13.468], [5.393, 8.563, 15.915], [10.149, 2.015, 16.642], [4.22, 6.454, 14.6], [1.337, 9.953, 19.077], [0.556, 6.464, 13.189], [0.637, 9.264, 15.586], [4.914, 9.859, 15.323], [6.699, 8.2, 16.446]]}, "structure_after_r2SCAN": {"cell_angstrom": [10.5, 10.5, 29.0], "elements": "O Si Si Si O O O Si O O O O O O O Si O O Si Si O O Si O O Si O O Si O Si O Si O Si O O O Si O O O O O Si Si O O O Si O O O O Si O O Si O O O O O Si O Si O Si Si Si O O O O O Hf O Hf O O Hf Hf Hf Hf Hf O O O Hf O O O O Hf O Hf O O O O O O O O O O O O O Hf O Hf Hf O Hf Hf O O O O Hf Hf O O O Hf O O Hf O Hf Hf Hf O O O Hf O O O O Hf O O Cs O Cs O O O O Be Cs O Be Cs Be Be", "tags": "11101010011010101100010010001110100001111110111101101010100001010011101011112111111121212122222122121222122212212221111121112221112222112212212111111111111111", "positions_angstrom": [[9.176, 4.441, 16.458], [6.075, 8.993, 10.342], [2.21, 8.052, 11.696], [6.634, 8.382, 7.473], [4.543, 1.34, 12.498], [3.826, 2.789, 8.788], [7.246, 9.189, 11.43], [9.465, 2.589, 8.241], [0.504, 2.255, 7.777], [8.612, 3.687, 13.728], [1.466, 7.773, 10.256], [0.215, 10.23, 7.735], [3.676, 5.394, 9.573], [9.564, 5.928, 6.054], [4.994, 10.097, 10.758], [0.152, 10.073, 6.099], [0.055, 2.729, 11.7], [3.727, 3.483, 11.438], [8.408, 1.641, 5.804], [4.251, 2.934, 7.248], [5.741, 6.997, 7.475], [4.815, 9.443, 13.469], [5.97, 5.375, 7.396], [7.142, 5.053, 6.332], [7.88, 4.477, 11.3], [5.689, 0.572, 6.066], [8.088, 7.968, 6.93], [10.138, 7.206, 8.364], [10.2, 1.392, 10.826], [1.05, 4.835, 12.735], [6.559, 4.375, 10.379], [8.391, 1.663, 7.439], [3.237, 3.843, 9.917], [6.766, 9.087, 8.915], [2.854, 0.858, 6.112], [1.548, 0.157, 5.44], [4.211, 0.313, 5.396], [1.014, 0.863, 9.976], [0.008, 7.091, 9.938], [6.03, 3.552, 13.055], [5.586, 5.388, 11.237], [8.807, 8.439, 13.258], [1.644, 3.835, 10.075], [4.683, 4.481, 6.949], [8.492, 7.042, 14.127], [4.445, 6.358, 10.644], [5.265, 7.614, 10.124], [9.191, 2.081, 9.745], [3.076, 2.492, 6.187], [5.1, 2.75, 11.924], [10.401, 5.566, 10.546], [6.43, 4.784, 8.832], [9.442, 8.027, 10.716], [9.149, 4.119, 7.844], [7.497, 4.458, 12.925], [2.651, 0.53, 7.722], [3.433, 6.948, 11.745], [9.586, 7.378, 6.831], [9.504, 0.503, 5.406], [8.792, 3.213, 5.405], [6.974, 1.133, 5.216], [2.755, 9.587, 11.887], [6.045, 9.573, 6.56], [4.262, 10.214, 12.214], [5.433, 1.809, 7.103], [8.686, 4.574, 6.351], [9.526, 0.097, 11.621], [8.823, 9.073, 11.757], [0.619, 4.247, 11.29], [1.196, 0.878, 8.356], [6.031, 2.83, 10.582], [10.424, 8.464, 5.933], [10.117, 1.69, 17.732], [0.227, 2.24, 15.157], [1.592, 1.611, 19.896], [10.381, 2.671, 19.396], [10.328, 0.132, 21.664], [3.268, 2.734, 19.258], [5.13, 6.795, 19.824], [8.735, 4.004, 19.281], [6.832, 8.165, 19.286], [8.49, 0.298, 17.994], [10.42, 7.878, 19.366], [8.444, 5.469, 17.953], [6.828, 3.911, 23.052], [8.459, 6.75, 19.744], [5.08, 7.863, 23.417], [5.173, 1.501, 19.785], [5.08, 6.495, 21.946], [6.666, 4.347, 17.831], [3.324, 2.66, 21.466], [6.828, 5.379, 21.658], [10.332, 2.66, 21.469], [10.328, 3.909, 23.055], [3.326, 0.131, 21.661], [1.743, 5.476, 17.701], [5.075, 2.614, 23.417], [1.581, 7.86, 23.418], [10.364, 6.524, 17.857], [10.327, 5.379, 21.662], [6.852, 1.575, 17.746], [1.58, 2.613, 23.429], [1.577, -0.198, 23.479], [8.578, -0.194, 23.478], [3.497, 1.459, 17.825], [8.575, 5.058, 23.476], [6.835, 2.658, 21.469], [5.079, -0.196, 23.471], [5.026, 4.013, 19.718], [5.079, 1.245, 21.945], [6.836, 7.908, 21.463], [5.166, 0.328, 17.843], [1.578, 6.494, 21.944], [1.577, 5.056, 23.476], [8.579, 6.496, 21.944], [10.269, 4.124, 14.931], [3.5, 4.26, 17.691], [8.523, 1.471, 19.812], [3.335, 6.816, 17.768], [1.633, 6.634, 19.843], [10.328, 9.156, 23.049], [3.171, 8.082, 19.35], [4.846, 0.01, 15.931], [6.729, 6.852, 17.726], [3.33, 5.38, 21.662], [6.831, 9.16, 23.048], [10.33, 7.909, 21.462], [4.803, 9.235, 19.098], [6.808, 2.88, 19.341], [8.891, 9.198, 19.182], [1.578, 1.247, 21.953], [8.58, 1.249, 21.951], [3.327, 9.156, 23.048], [8.583, 2.614, 23.428], [1.406, 5.044, 15.81], [9.262, 0.08, 16.174], [3.327, 3.908, 23.053], [6.832, 0.13, 21.658], [6.89, 9.496, 17.745], [5.08, 5.056, 23.479], [8.582, 7.863, 23.419], [5.032, 5.417, 18.328], [3.328, 7.908, 21.461], [1.335, 3.955, 18.911], [7.41, 0.88, 14.22], [8.133, 7.388, 15.635], [3.148, 2.316, 15.186], [1.253, 7.623, 12.898], [9.893, 6.21, 14.079], [7.368, 6.021, 13.43], [5.525, 7.975, 15.553], [10.127, 1.364, 16.228], [4.165, 5.913, 14.407], [1.492, 8.991, 18.807], [0.615, 6.278, 13.167], [0.988, 8.813, 15.645], [5.049, 9.287, 15.026], [6.76, 7.685, 16.305]]}, "run_times": ["melt and quench of 2 cells with the learned potential PET-MAD, 64 runs (158 atoms): 2,095 to 4,221 s each on 4 vCPUs (AMD EPYC, Intel Xeon).", "r²SCAN relaxation, 125 runs (158 atoms): 93 to 1,151 s each on 16 vCPUs (AMD EPYC, Intel Xeon).", "HSE06 single point, 4 runs (158 atoms): 336 to 896 s each on 16 vCPUs (AMD EPYC, Intel Xeon)."]}